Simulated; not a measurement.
{"formula": "Ag6Cl5F", "space_group": "C2/m", "property": "spin–orbit splittings at the band edges", "method": {"name": "r²SCAN with spin–orbit coupling", "program": "dft", "known_error": "In our tests on 11 semiconductors with no atom heavier than tellurium, r²SCAN's split-off energies were typically 5% under the measured ones (in Carrier and Wei, arXiv:cond-mat/0403409), while its gaps are usually too narrow, and its spin splittings have had only one test against measurement (Sakano et al., arXiv:1205.3005)."}, "notes": ["The bands, and so the gap, were made self-consistent with spin–orbit coupling, with no atom moved.", "The crystal has an inversion, which with time reversal keeps every level twofold, so no band's spins are split.", "Coordinates of k are in the reciprocal axes of the conventional cell.", "The remaining notes are on the crystal's structure and ground state.", "r²SCAN puts Cu's and Ag's filled d levels too high, so such a compound's gap is typically 1 to 2 eV too narrow, and can close."], "structure": {"cell": {"a": 6.676, "b": 11.513, "c": 6.659, "beta": 109.48}, "sites": [["Ag", "4i", 0.2713, 0, 0.7341], ["Ag", "8j", 0.2333, 0.3463, 0.7374], ["Cl", "2a", 0, 0, 0], ["Cl", "4g", 0, 0.3329, 0], ["Cl", "4h", 0, 0.1676, 0.5], ["F", "2d", 0, 0.5, 0.5]], "relaxed_in": "r²SCAN", "starting_structure": "a calculated one from the Alexandria database"}, "values": {"r²SCAN_gap_without_the_coupling_eV": 1.07, "r²SCAN_gap_with_the_coupling_eV": 1.05, "valence_top_at": "near k = (0.14, 0.5, 0.17)", "conduction_bottom_at": "Γ", "valence_spin_splitting_meV": 0, "valence_spin_splitting_coefficient_α_eV_Å": 0, "conduction_spin_splitting_meV": 0, "conduction_spin_splitting_coefficient_α_eV_Å": 0}, "ground_state": {"method": "r²SCAN", "program": "dft", "energy_above_hull_meV_per_atom": 4, "magnetic_order": "none"}, "notes_on_the_results": {"notes": ["Without the coupling, neither edge is a threefold level that lies clear of the other bands, so no split-off energy is given."]}, "run_times": {"this_property": ["r²SCAN+SOC single point with band energies (12 atoms, 36 k-points, with a search for the band edges over many further k-points): 24 s on 16 vCPUs (Intel Xeon)."]}}